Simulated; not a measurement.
{"formula": "K4B10O15(OH)4", "space_group": "C2/c", "property": "point defect", "of": {"defect": "K vacancy", "site": ["K", "8f", 0.2162, 0.3907, 0.347]}, "method": {"name": "HSE06 supercell at one k-point, with the atoms held where r²SCAN left them after a search in PBEsol, and corrected for its size", "program": "VASP 6.6.1, with our DFT code for the band gap and the permittivities, and pydefect 0.10.1 for the correction", "known_error": "This sort of defect wasn't checked systematically, but donors' levels deeper than 0.1 eV were 0.3 eV from measured ones on average, and anion vacancies' 0.5 eV; it binds localised holes less deeply than our study in r²SCAN, by up to 2 eV in the widest gaps."}, "notes": ["The remaining notes are on the crystal's structure and ground state.", "The gap in r²SCAN is typically 20 to 30% too narrow, by our tests."], "caution": "Some of these results are doubtful; see the notes after them.", "values": {"host_band_gap_eV": 7.01, "stable_charges": [0, -1], "further_charges_may_be_stable": true, "transition_levels": [{"charges": "0/-1", "above_valence_band_eV": 1.22, "below_conduction_band_eV": 5.79}]}, "structure": {"cell": {"a": 18.021, "b": 6.852, "c": 13.239, "beta": 95.19}, "sites": [["K", "8f", 0.0611, 0.1333, 0.4326], ["K", "8f", 0.2162, 0.3907, 0.347], ["H", "8f", 0.0625, 0.3428, 0.2239], ["H", "8f", 0.1684, 0.0912, 0.8451], ["B", "8f", 0.036, 0.34, 0.83], ["B", "8f", 0.0828, 0.1569, 0.6879], ["B", "8f", 0.109, 0.3909, 0.9977], ["B", "8f", 0.1303, 0.1645, 0.1453], ["B", "8f", 0.2259, 0.4038, 0.0993], ["O", "4e", 0, 0.5392, 0.25], ["O", "8f", 0.019, 0.2063, 0.6299], ["O", "8f", 0.0731, 0.4598, 0.9104], ["O", "8f", 0.0887, 0.2327, 0.0495], ["O", "8f", 0.0939, 0.2267, 0.233], ["O", "8f", 0.0957, 0.2191, 0.7866], ["O", "8f", 0.136, 0.0474, 0.6455], ["O", "8f", 0.1739, 0.4949, 0.0317], ["O", "8f", 0.2049, 0.0123, 0.8883], ["O", "8f", 0.2089, 0.2414, 0.1503]], "relaxed_in": "r²SCAN", "starting_structure": "a measured one from the Crystallography Open Database"}, "ground_state": {"method": "r²SCAN", "program": "our DFT code", "energy_above_hull_meV_per_atom": 0, "magnetic_order": "none"}, "notes_on_the_results": {"notes": ["Charges from +1 to −1 were calculated, in a supercell of 148 atoms whose images lie 9.6 Å apart. There, at one mean-value k-point, away from Γ, VASP relaxed eight defect structures with PBEsol, and then, with r²SCAN, the best at each charge that the defect held. A relaxation stops, often at its first step in the second functional, once it is predicted to gain under 4 meV more in the first or 8 meV in the second, and that gain is counted. One that runs out of steps may have up to 50 meV left. The size correction (after Kumagai and Oba) uses a static permittivity of 4.8 to 5.6 by axis. Of two sites it is on the one that is lowest at a charge of −1, by 0.18 eV in PBEsol. Its other charges were started only there, and on another site its levels may differ.", "VASP then ran HSE06 on two of the defect's structures and on the perfect cell, with the atoms held. Those are the states that were stable in r²SCAN or might become so, and the hybrid hasn't tested any other charge. The valence-band top is the perfect cell's highest level, moved by r²SCAN's step from its k-point to the true top, and the gap of 7.0 eV is HSE06's by our DFT code.", "As the Fermi level rises through the gap, the defect's charge goes from 0 to −1. (0/−1) lies 1.22 eV above the valence-band top and 5.79 eV below the conduction-band bottom. No positive state was found to be stable in the gap (but no starting structure put a second hole into the first one's distortion).", "Counting from the valence-band top, the study from r²SCAN's energies, in the same gap, has (0/−1) at 2.32 eV. That study's energy at a charge of 0 isn't plain r²SCAN's, whose self-interaction tends to spread a carrier. The trapped hole's energy is taken from its orbital, as calculated in the same structure without that carrier.", "At a charge of −1, its 7 nearest O (at first 2.69 to 2.96 Å away) move by up to 0.2 Å outwards, its nearest H (at first 3.10 Å away) moves by under 0.05 Å on average, and its nearest B (at first 3.26 Å away) moves by under 0.05 Å on average. At a charge of 0, with one unpaired electron and 85% of the atoms' spin on one O, its 7 nearest O (at first 2.69 to 2.96 Å away) move by up to 0.2 Å outwards and 0.1 Å inwards, its nearest H (at first 3.10 Å away) moves about 0.3 Å outwards, and its nearest B (at first 3.26 Å away) moves about 0.05 Å inwards.", "With self-interaction taken out, the study in r²SCAN traps a hole 2.32 eV from the valence-band top, at a charge of 0. Methods can differ by half an eV or more on such a carrier, even on one structure.", "HSE06 often makes so wide a gap too narrow, by a few tenths of an eV or, in the widest, by over 2 eV, so levels may lie further from one edge or both than is given, and one just inside the true gap may be missed."]}, "run_times": {"this_property": ["Our DFT code, r²SCAN single point (74 atoms, 15 k-points): 25 s on 16 vCPUs (Intel Xeon).", "Our DFT code, HSE06 single point with band energies (74 atoms, 9 k-points, bands at 1 k-point): 3.9 min on 32 vCPUs (Intel Xeon).", "Our DFT code, r²SCAN single point with band energies (74 atoms, 30 k-points, bands at 4 k-points): 21 s on 16 vCPUs (Intel Xeon).", "Our DFT code, r²SCAN DFPT Γ-point phonons, permittivity and Born charges with their ground state (74 atoms, 15 k-points, further k-points of its own for the field's response): 6.8 min on 16 vCPUs (Intel Xeon).", "pydefect, finite-size charge corrections, 15 runs: 1 to 4 s each on 4 vCPUs, summing to 37 s.", "Its runs, timed or not, include those on the perfect crystal, and the semilocal search for the defect's structures."]}}